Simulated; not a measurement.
{"formula": "AlSb", "space_group": "F-43m", "property": "the optical frequencies, with the atoms that move in each", "method": {"name": "lattice dynamics at Γ, starting from the crystal as relaxed in OFR2", "program": "VASP 6.6.1", "run_in": "OFR2", "as_run": ["VASP calculated the vibrations at Γ from displacements in OFR2, for the relaxed crystal."], "in_general": "The harmonic frequencies at the zone centre of the primitive cell are calculated in the ground state's own method and magnetic order, for a metal or an insulator. They leave out the longitudinal shift, anharmonicity and the rest of the zone, so they can't show that a crystal is stable. Against 15 or more crystals' measurements, r²SCAN's and HSE06's highest frequency was typically 2 or 3% off, more if soft. Our DFT code gives the force constants, or VASP the forces on displaced atoms, from which our own scripts take them. The scripts impose the crystal's symmetry and the acoustic sum rule, and find the modes."}, "notes": ["VASP calculated the vibrations at Γ from displacements in OFR2, for the relaxed crystal."], "values": {"lowest_optical_vibration_at_Γ_in_cm⁻¹": 316, "highest_vibration_at_Γ_without_the_longitudinal_shift_in_cm⁻¹": 316}, "structure": {"cell": {"a": 6.144}, "sites": [["Al", "4a", 0, 0, 0], ["Sb", "4c", 0.25, 0.25, 0.25]], "relaxed_in": "OFR2", "starting_structure": "a measured one from the Crystallography Open Database"}, "notes_on_the_results": {"notes": ["Optical vibrations at Γ in cm⁻¹: 316 (×3). Its kinetic energy is 82% Al and 18% Sb. In a polar crystal these are the transverse frequencies.", "Each element's frequency in cm⁻¹, if one of its atoms moved in every primitive cell, all in step, with the other atoms held, as a root mean square over sites and directions: Al 285 and Sb 134. The root mean square of all the frequencies at Γ, with the three acoustic ones as zero, is 223 cm⁻¹."]}, "run_times": {"this_calculation": ["VASP, OFR2 forces in one displaced cell for Γ phonons, 4 runs (2 atoms, 6×6×6 k-mesh): 51 to 95 s each on 16 vCPUs, summing to 5.3 min."]}}